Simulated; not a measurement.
{"formula": "RbNa2MnBr6", "space_group": "P1", "property": "effective masses", "method": {"name": "r²SCAN+U+rVV10 without spin–orbit coupling or phonons, as the bare bands' conductivity masses, averaged over each edge's carriers at 300 K", "program": "The DFT code and BoltzTraP2 26.3.1"}, "notes": ["A carrier's mass is the harmonic mean over directions.", "The distance to the next band is the least at one k-point, among the states within 0.1 eV of the edge.", "A density-of-states mass is that of one band with both spins which would hold as many carriers.", "The moments are held in their order, which a real crystal may have lost at 300 K. Another order, even of nearly the same energy, can halve or double a heavy mass.", "These masses can depend strongly on the U, and with the same U two codes differed by a quarter in one of our tests. Real carriers in such a crystal may hop as small polarons, which are left out.", "Coordinates of k are in the reciprocal axes of the conventional cell.", "The remaining notes are on the crystal's structure and ground state.", "In our tests on five chlorides and bromides, the gap in r²SCAN with a U was up to 1.5 eV too narrow.", "r²SCAN+U+rVV10 can choose the wrong magnetic order, or give one to a crystal that really has none."], "caution": "Some of these results are doubtful; see the notes after them.", "structure": {"cell": {"a": 6.995, "b": 7.196, "c": 7.202, "alpha": 68.04, "beta": 68.03, "gamma": 74.34}, "sites": [["Rb", "1a", 0, 0, 0], ["Na", "1a", 0.2596, 0.1997, 0.3168], ["Na", "1a", 0.6445, 0.6721, 0.9161], ["Mn", "1a", 0.1907, 0.6141, 0.6024], ["Br", "1a", 0.0449, 0.5047, 1.0054], ["Br", "1a", 0.4216, 0.8146, 0.6077], ["Br", "1a", 0.4881, 0.4426, 0.3699], ["Br", "1a", 0.5001, 0.0533, 0.9818], ["Br", "1a", 0.9414, 0.9381, 0.5112], ["Br", "1a", 0.9458, 0.4293, 0.5948]], "relaxed_in": "r²SCAN+U+rVV10 (U = 1.7 eV on Mn)", "starting_structure": "a calculated one from the Alexandria database"}, "values": {"electron_mass_mₑ": 1.3, "electron_masses_by_direction_mₑ": {"at 18° from the normal to the bc plane": 0.96, "at 23° from [11−1]": 1.2, "at 2° from c": 2.6}, "electron_density_of_states_mass_mₑ": 0.83, "effective_density_of_conduction_states_at_300_K_per_cm3": 1.9e+19, "conduction_bottom_at": "zone-boundary point k = (0.5, 0.5, 0.5)", "distance_to_the_next_conduction_band_of_its_spin_eV": "over 5", "distance_to_the_conduction_bottom_of_the_other_spin_eV": 3.02, "hole_mass_mₑ": 6.3, "hole_masses_by_direction_mₑ": {"at 21° from [01−1]": 3.2, "at 12° from [1−10]": 7.9, "at 7° from [111]": 28}, "hole_density_of_states_mass_mₑ": 4.1, "effective_density_of_valence_states_at_300_K_per_cm3": 2.1e+20, "valence_top_at": "Γ", "distance_to_the_next_valence_band_of_its_spin_eV": 0.11, "distance_to_the_valence_top_of_the_other_spin_eV": 0.06}, "ground_state": {"method": "r²SCAN+U+rVV10", "program": "dft", "energy_above_hull_meV_per_atom": 99, "magnetic_order": "ferromagnetic"}, "notes_on_the_results": {"notes": ["Electrons, whose edge lies at the zone-boundary point k = (0.5, 0.5, 0.5): 0.96 mₑ at 18° from the normal to the bc plane, 1.19 at 23° from [11−1] and 2.62 at 2° from c, with a harmonic mean of 1.32. Their density-of-states mass, that of one band with both spins which would hold as many carriers as all their valleys do, is 0.83 mₑ. At the edge's own wavevector, the next band of its spin lies 5.74 eV higher. Among the states within 0.1 eV of the edge, that vertical distance falls to about 5.19 eV. The other spin's edge lies about 3.02 eV higher.", "The gap of these bands, 0.34 eV, is well under HSE06's, 1.05, so their edges may be other states than the real ones, or have other shapes.", "The real crystal may be a metal, without these band edges.", "The remaining notes are on the crystal's structure and ground state.", "The crystal's relaxation moved far from the starting structure."], "on_the_method": {"known_error": "We have no test on magnets or on bands as narrow as its holes', whose masses depend strongly on the functional and the U, and whose real carriers often hop as small polarons."}}, "run_times": {"this_property": ["r²SCAN+U+rVV10 single point with band energies, 5 runs (10 atoms, 192 k-points, spin-polarised): from 41 s (bands at 299 k-points) to 74 s (bands at 106 k-points) on 16 vCPUs, summing to 4.9 min.", "BoltzTraP2, band interpolation and Boltzmann transport (10 atoms, 10 bands, 524 irreducible k-points): 13 s on 4 vCPUs (Intel Xeon).", "Together these used 79 vCPU-minutes."]}}